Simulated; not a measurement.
{"formula": "CeYCl3", "space_group": "C2/m", "property": "band gap", "method": {"name": "HSE06, without phonons or spin–orbit coupling", "program": "dft", "known_error": "We have no test on such magnets, and in our tests on 44 magnetic insulators of 3d metals HSE06 missed the measured gap by 0.7 eV on average."}, "notes": ["Whether the gap is direct is judged in the zone of the magnetic cell, which is twice as large as the crystal's primitive cell and folds its bands.", "The remaining notes are on the crystal's structure and ground state.", "r²SCAN+U can choose the wrong magnetic order, or give one to a crystal that really has none."], "structure": {"cell": {"a": 15.338, "b": 3.955, "c": 10.522, "beta": 117.01}, "sites": [["Ce", "4i", 0.1379, 0, 0.2941], ["Y", "4i", 0.4092, 0, 0.0482], ["Cl", "4i", 0.0579, 0, 0.7516], ["Cl", "4i", 0.2271, 0, 0.1108], ["Cl", "4i", 0.3469, 0, 0.4899]], "relaxed_in": "r²SCAN+U (U = 1 eV on Ce)", "starting_structure": "a calculated one from the Alexandria database"}, "values": {"band_gap_eV": 1.11, "gap_type": "indirect", "least_direct_gap_eV": 1.16, "sizes_of_the_largest_moments_within_atomic_spheres_μB": {"Ce": 1.0}}, "ground_state": {"method": "r²SCAN+U", "program": "dft", "energy_above_hull_meV_per_atom": 24, "band_gap_eV": 0.63, "magnetic_order": "antiferromagnetic"}, "run_times": {"this_property": ["HSE06 single point with band energies, 2 runs (20 atoms, 18 k-points, bands at 8 k-points, spin-polarised): 29 to 51 min each on 32 vCPUs (Intel Xeon).", "PBEsol+U single point, with its SCF unconverged, 2 runs (20 atoms, 8 k-points, spin-polarised): 13 to 24 min each on 4 vCPUs (Intel Xeon).", "PBEsol+U single point (20 atoms, 8 k-points, spin-polarised): 3.7 min on 16 vCPUs (Intel Xeon).", "PBEsol+U single point (20 atoms, 8 k-points, spin-polarised): 50 s on 4 vCPUs (Intel Xeon).", "PBEsol+U search for the lowest filling of the orbitals (20 atoms, 8 k-points, spin-polarised, light settings): 1.9 min on 4 vCPUs (Intel Xeon).", "Together these used 46 vCPU-hours."]}}